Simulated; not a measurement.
{"formula": "AgAu2GeS4", "space_group": "I222", "property": "relaxed structure and formation energy", "method": {"name": "r²SCAN+rVV10", "program": "dft", "known_error": "On layered crystals in our tests, it missed measured formation enthalpies by 0.08 eV per atom and volumes by 1.9% on average. Its competing phases and elements may have used any of our builds. Put on one zero, their energies agreed within 0.13 meV per atom in nine of ten, but about one magnetic run in fifty ended in another state."}, "notes": ["The values with spin–orbit coupling rest on a further run, with no atom moved. All the others leave it out.", "The hull is built from a list of measured and predicted phases of these elements, in the same method. Most of those were relaxed by a learned potential and then loosely by DFT, which in a few left the potential's cell as it was.", "In our tests the cohesive energies of 22 transition metals missed by 0.4 eV per atom on average, and a compound carries its elements' errors in proportion.", "The states at the Fermi level are averaged over about 0.1 eV.", "The formation energy is relative to fcc Ag, fcc Au, diamond Ge and orthorhombic S₈.", "Our list of phases has no other structure of this formula, so none was compared."], "structure": {"cell": {"a": 6.321, "b": 6.261, "c": 8.654}, "sites": [["Ag", "2a", 0, 0, 0], ["Au", "4h", 0.5, 0.2704, 0], ["Ge", "2d", 0, 0.5, 0], ["S", "8k", 0.1966, 0.2874, 0.8485]], "relaxed_in": "r²SCAN+rVV10", "before_relaxation": {"source": "a calculated one from the Alexandria database", "space_group": "I222", "cell": {"a": 6.226, "b": 6.549, "c": 9.811}, "sites": [["Ag", "2a", 0, 0, 0], ["Au", "4h", 0.5, 0.272, 0], ["Ge", "2d", 0, 0.5, 0], ["S", "8k", 0.1907, 0.2848, 0.8656]]}}, "values": {"formation_energy_eV_per_atom": -0.12, "energy_above_hull_meV_per_atom": 99, "cohesive_energy_eV_per_atom": 3.52, "band_gap_eV": 0.0, "states_at_fermi_level_per_eV_per_atom": 0.68, "unenhanced_sommerfeld_coefficient_mJ_per_K2_per_mol_of_atoms": 1.61, "density_g_per_cm3": 6.81, "volume_Å3_per_atom": 21.41, "magnetic_order": "none", "formation_energy_with_spin_orbit_eV_per_atom": -0.118, "band_gap_with_spin_orbit_eV": 0.0, "states_at_fermi_level_with_spin_orbit_per_eV_per_atom": 0.63, "dimensions_of_bonding": 2, "is_polar": false, "nearest_neighbours_Å": {"Ge–S": 2.24, "Au–S": 2.33, "Ag–S": 2.55}, "neighbours": {"Ag": "4 S at 2.55 Å [AgS₄ tetrahedron, angles 90 to 122°]", "Au": "4 S (2 at 2.33 and 2 at 3.28 Å, the nearest two 175° apart) and 1 Au at 2.87 Å [AuS₄, with angles of 78, 102, 167 and 175°; 2 more S at 3.61 Å]", "Ge": "4 S at 2.24 Å [GeS₄ tetrahedron]", "S": "1 Ge at 2.24 Å, 2 Au at 2.33 and 3.28 Å and 1 Ag at 2.55 Å"}, "shortest_distances_of_other_pairs_Å": {"Ag–Ge": 3.13, "Au–Ge": 3.47, "Ag–Au": 3.59}, "lowest_mixture_of_other_formulas": [{"formula": "AuS", "space_group": "C2/m", "share_of_atoms": 0.393, "formation_energy_eV_per_atom": -0.089, "structure_is_from": "our own calculations"}, {"formula": "Ag2GeS3", "space_group": "Cc", "share_of_atoms": 0.321, "formation_energy_eV_per_atom": -0.293, "structure_is_from": "our own calculations"}, {"formula": "GeS2", "space_group": "I-42d", "share_of_atoms": 0.214, "formation_energy_eV_per_atom": -0.399, "structure_is_from": "the Materials Project"}, {"formula": "AgAu3", "space_group": "Pm-3m", "share_of_atoms": 0.071, "formation_energy_eV_per_atom": -0.059, "structure_is_from": "the Materials Project"}], "energy_above_that_mixture_meV_per_atom": 99}, "notes_on_the_results": {"notes": ["DFT reaches this structure both by itself and after a learned potential has taken the relaxation's first steps. No distortion of lower symmetry was looked for, except any that an order of spins or orbitals brings, so the crystal may be unstable against one.", "Through its 4 S, Ag shares edges with 2 Ge, and corners with 8 Au. Through its 4 S, Au shares corners with 4 Ag, 4 Au (Au–S–Au 146°) and 4 Ge. Through its 4 S, Ge shares edges with 2 Ag, and corners with 8 Au.", "The strongest bonds, judged by their lengths, form layers, and the shortest contact between those is Au–S at 3.28 Å.", "No lower state came from starting with parallel spins."]}, "run_times": {"relaxation_and_ground_state": ["The learned potential PET-MAD, first guess at the structure, which DFT may not use (8 atoms): 13 s on 4 vCPUs (Intel Xeon).", "r²SCAN+rVV10 single point, 5 runs (8 atoms): from 18 s (192 k-points, light settings) to 46 s (192 k-points, spin-polarised, light settings) on 4 vCPUs (Intel Xeon), summing to 2.2 min.", "r²SCAN+rVV10 relaxation, 2 runs (8 atoms): 13 s (192 k-points, 9 steps) and 27 s (8×8×8 k-mesh, 6 steps) on 16 vCPUs.", "r²SCAN+rVV10 relaxation, 2 runs (8 atoms): 27 s (72 k-points, 6 steps) and 28 s (108 k-points, 5 steps) on 4 vCPUs (Intel Xeon).", "r²SCAN+rVV10 single point with band energies (8 atoms, 300 k-points, bands at 225 k-points): 9 s on 16 vCPUs (AMD EPYC).", "r²SCAN+rVV10 single point with density of states (8 atoms, 5×5×5 k-mesh, 10×10×10 k-mesh for the density of states): 8 s on 16 vCPUs (AMD EPYC).", "r²SCAN+rVV10+SOC single point with density of states (8 atoms, 5×5×5 k-mesh, 10×10×10 k-mesh for the density of states): 26 s on 16 vCPUs (AMD EPYC).", "Together these used 36 vCPU-minutes."]}}